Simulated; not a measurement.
{"molecule": "YS", "what": "The cross section and rate for the ionisation of yttrium monosulfide by electrons, with its polarisability, in the gas", "formula": "SY", "about": "Each species is calculated as one molecule in vacuum, in its lowest form found. Molecules are chosen to fill series, and some have never been made.", "series": ["The ions of MS, in the gas"], "method": {"structure": "The lowest form found of the neutral, a doublet, from starts that the learned potential OrbMol-v2 proposed. It was relaxed in ωB97X-D3(BJ), in PySCF.", "cross_section": "The binary-encounter-Bethe (BEB) model of Kim and Rudd (Phys. Rev. A 50, 3954), a formula with no fitted constant, on the binding and kinetic energies of Hartree–Fock orbitals from PySCF 2.15.1. Those are in def2-TZVP. The level with the largest share (98%) of the orbital that ωB97X-D3(BJ)'s ion lacks is moved to ωB97M-V's vertical ionisation energy, as is any that lies above that, and the others keep Hartree–Fock's energies, which are often too deep. The rates depend strongly on those levels, so they're rougher than the peak. It's the total over all the ions that a collision gives, but leaves out excitation followed by autoionisation. Orbitals of like energies are listed together. Atoms beyond Ne have that basis uncontracted, and SBKJC core potentials, after Huo and Kim (Chem. Phys. Lett. 319, 576). Ionisation from those cores is left out.", "on_G₀W₀'s_levels": "The same sum, on ωB97X-D3(BJ)'s orbitals in that basis, with their binding energies from PySCF's G₀W₀ (density-fitted, by analytic continuation), and with no level moved. Each estimates a band of the photoelectron spectrum, without spin–orbit coupling, though beyond about 20 eV a real band often breaks up into satellites. Levels that DFT puts deeper than 40 eV only keep DFT's energies, and are marked so. A level's make-up is Löwdin's, in the free atoms' orbitals. Each spin has levels of its own, which only roughly stand for the ion's multiplets.", "dipole_and_polarisability": "ωB97M-V without its VV10 term, in PySCF, with all electrons in x2c-TZVPPall and diffuse functions. The polarisability is the electronic part alone, from the dipole in small static fields."}, "checks_against_measurements": ["On 1 measured peak cross section of a transition metal's compound, BEB on Hartree–Fock's levels is off by 0.30 Å² (2.0%), but that is too few to judge. BEB on G₀W₀'s levels is off by 9.7%.", "The rates, and the cross sections away from the peak, aren't checked.", "On 23 measured first photoelectron bands of transition metals' compounds (mostly closed shells), G₀W₀ is off by a mean of 0.25 eV (2.6%) and at most 0.7 eV, which passes the limit of 5% that was set beforehand. Their deeper levels aren't checked.", "On 16 measured polarisabilities (of hydrides, halides, three metallocenes and OsO4), ωB97M-V is off by a mean of 0.31 Å³ (3.6%), which passes the limit of 6% that was set beforehand, as do its trends. It had no case like this one, so this counts as unchecked."], "vertical_ionisation_energy_eV": {"ωB97M-V": 6.27, "PBE0-D3(BJ)": 6.36, "r²SCAN-D4": 6.26, "B2GP-PLYP-D3(BJ)": 6.33, "CCSD(T)": 6.34}, "Hartree–Fock_orbitals_[binding_eV,kinetic_eV,electrons]": [[6.5, 8.7, 1, "moved to the ionisation energy"], [8.7, 17.0, 4], [9.2, 22.3, 2], [21.8, 14.4, 2], [36.6, 36.0, 6], [61.8, 24.3, 2]], "BEB_cross_section_Å²": {"8 eV": 0.707, "10 eV": 2.27, "12 eV": 4.2, "15 eV": 6.44, "20 eV": 8.73, "30 eV": 10.7, "50 eV": 11.3, "70 eV": 10.8, "100 eV": 9.68, "200 eV": 6.94, "500 eV": 3.79, "1000 eV": 2.24}, "its_peak": {"eV": 46, "Å²": 11.3}, "BEB_rate_coefficient_for_Maxwellian_electrons_m³_per_s": {"kT = 2 eV": {"value": 2.5e-15, "with_the_methods'_highest_and_lowest_ionisation_energies": [2.4e-15, 2.5e-15]}, "kT = 3 eV": {"value": 1.1e-14, "with_the_methods'_highest_and_lowest_ionisation_energies": [1.1e-14, 1.1e-14]}, "kT = 5 eV": {"value": 4.2e-14, "with_the_methods'_highest_and_lowest_ionisation_energies": [4.1e-14, 4.2e-14]}, "kT = 10 eV": {"value": 1.3e-13, "with_the_methods'_highest_and_lowest_ionisation_energies": [1.3e-13, 1.3e-13]}}, "on_G₀W₀'s_levels": {"G₀W₀_levels_[binding_eV,kinetic_eV,electrons,make-up]": [[6.6, 10.1, 1, "81% Y 5s"], [8.4, 17.7, 4, "76% S 3p, 21% Y 4d"], [8.7, 22.9, 2, "78% S 3p"], [18.2, 14.2, 2, "83% S 3s"], [32.5, 34.8, 2, "96% Y 4p"], [33.1, 36.5, 4, "100% Y 4p"], [54.5, 24.5, 2, "99% Y 4s", "DFT's"]], "BEB_cross_section_Å²": {"8 eV": 0.494, "10 eV": 2.27, "12 eV": 4.24, "15 eV": 6.5, "20 eV": 8.89, "30 eV": 11.1, "50 eV": 11.8, "70 eV": 11.3, "100 eV": 10.2, "200 eV": 7.32, "500 eV": 4.01, "1000 eV": 2.36}, "its_peak": {"eV": 47, "Å²": 11.9}, "BEB_rate_coefficient_for_Maxwellian_electrons_m³_per_s": {"kT = 2 eV": 2.3e-15, "kT = 3 eV": 1.1e-14, "kT = 5 eV": 4.2e-14, "kT = 10 eV": 1.4e-13}, "agreement": "Its first level, at 6.56 eV, is 5% above ωB97M-V's vertical ionisation energy. Its peak is 5% above that on Hartree–Fock's levels, and its rate at kT = 3 eV is 2% below theirs."}, "in_ωB97M-V": {"dipole_moment_D": 6.44, "mean_polarisability_Å³": 23.8}, "atoms_in_ωB97X-D3(BJ)_Å": "Y 0.000 0.000 0.000; S -1.397 -1.748 -0.285", "run_times": ["ωB97X-D3(BJ) relaxations of a neutral species, with its vibrations, and its single points in four functionals and with spin–orbit coupling, and its ions at that structure, its Hartree–Fock orbitals and its dipole in small fields, in PySCF (2 atoms): 128 s on 4 vCPUs (Intel Xeon).", "ωB97X-D3(BJ) single points of a neutral and its cation, with the neutral's Hartree–Fock orbitals and G0W0 levels, in PySCF (2 atoms): 18 s on 4 vCPUs (AMD EPYC)."]}